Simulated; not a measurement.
{"formula": "AgTe2F11", "space_group": "Ima2", "property": "band gap", "method": {"name": "HSE06, without phonons or spin–orbit coupling, but for the values that name the coupling", "program": "dft", "known_error": "In our tests on 80 compounds of Cu or Ag, HSE06 missed the measured gap by 0.35 eV on average, and was usually too narrow."}, "notes": ["The change that spin–orbit coupling makes to the gap is from HSE06 made self-consistent with it.", "Coordinates of k are in the reciprocal axes of the conventional cell."], "structure": {"cell": {"a": 9.91, "b": 10.171, "c": 9.46}, "sites": [["Ag", "4a", 0, 0, 0], ["Te", "4b", 0.25, 0.1817, 0.4657], ["Te", "4b", 0.25, 0.7398, 0.2282], ["F", "4b", 0.25, 0.0422, 0.5888], ["F", "4b", 0.25, 0.172, 0.8503], ["F", "4b", 0.25, 0.6636, 0.8969], ["F", "8c", 0.1064, 0.6409, 0.3346], ["F", "8c", 0.115, 0.6259, 0.6741], ["F", "8c", 0.118, 0.1057, 0.3586], ["F", "8c", 0.1198, 0.2376, 0.0747]], "relaxed_in": "r²SCAN", "starting_structure": "a calculated one from the Alexandria database"}, "values": {"band_gap_eV": 2.74, "gap_type": "indirect, but nearly direct", "valence_top_at": "Γ", "conduction_bottom_at": "zone-boundary point k = (0.5, 0.5, 0)", "least_direct_gap_eV": 2.75, "least_direct_gap_at": "Γ", "band_gap_with_spin_orbit_eV": 2.72, "least_direct_gap_with_spin_orbit_eV": 2.73}, "ground_state": {"method": "r²SCAN", "program": "dft", "energy_above_hull_meV_per_atom": 36, "band_gap_eV": 1.56, "band_gap_with_spin_orbit_eV": 1.53, "magnetic_order": "none"}, "run_times": {"this_property": ["HSE06 single point with band energies (28 atoms, 3×3×3 k-mesh, bands at 6 k-points): 76 s on 16 vCPUs (AMD EPYC).", "HSE06 single point (28 atoms, 2×2×2 k-mesh): 15 s on 16 vCPUs (AMD EPYC).", "HSE06+SOC single point (28 atoms, 2×2×2 k-mesh): 98 s on 16 vCPUs (AMD EPYC).", "Together these used 50 vCPU-minutes."]}}